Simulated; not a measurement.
{"formula": "C30H40S8", "space_group": "P-1", "property": "band gap", "method": {"name": "HSE06, without phonons or spin–orbit coupling, but for the values that name the coupling", "program": "dft", "known_error": ""}, "structure": {"cell": {"a": 6.67, "b": 11.283, "c": 11.312, "alpha": 100.63, "beta": 104.96, "gamma": 101.19}, "sites": [["C", "2i", 0.0045, 0.3543, 0.1735], ["C", "2i", 0.0712, 0.0652, 0.7549], ["C", "2i", 0.0649, 0.2666, 0.533], ["C", "2i", 0.1174, 0.4788, 0.2047], ["C", "2i", 0.1459, 0.709, 0.5356], ["C", "2i", 0.1506, 0.9228, 0.2423], ["C", "2i", 0.161, 0.8911, 0.1074], ["C", "2i", 0.2146, 0.6699, 0.8951], ["C", "2i", 0.2453, 0.3851, 0.5831], ["C", "2i", 0.2691, 0.5611, 0.9179], ["C", "2i", 0.3261, 0.8282, 0.5876], ["C", "2i", 0.3372, 0.5012, 0.2745], ["C", "2i", 0.3766, 0.8696, 0.1034], ["C", "2i", 0.3849, 0.3912, 0.2926], ["C", "2i", 0.4754, 0.5521, 0.9856], ["H", "2i", 0.0783, 0.038, 0.6585], ["H", "2i", 0.0437, 0.2274, 0.6117], ["H", "2i", 0.033, 0.8076, 0.053], ["H", "2i", 0.1184, -0.0046, 0.804], ["H", "2i", 0.1073, 0.1969, 0.4692], ["H", "2i", 0.1238, 0.6665, 0.6126], ["H", "2i", 0.1303, 0.9665, 0.0622], ["H", "2i", 0.1913, 0.1538, 0.8023], ["H", "2i", 0.1884, 0.6411, 0.4699], ["H", "2i", 0.1937, 0.8499, 0.2884], ["H", "2i", 0.2038, 0.4549, 0.6469], ["H", "2i", 0.2715, 0.0093, 0.2965], ["H", "2i", 0.2788, 0.4235, 0.5062], ["H", "2i", 0.2957, 0.8925, 0.6617], ["H", "2i", 0.3424, 0.8755, 0.5132], ["H", "2i", 0.4008, 0.3605, 0.9859], ["H", "2i", 0.4191, 0.8005, 0.1549], ["H", "2i", 0.4808, 0.8097, 0.6275], ["H", "2i", 0.4622, 0.6214, 0.6586], ["H", "2i", 0.504, 0.9558, 0.145], ["S", "2i", 0.0474, 0.431, 0.8533], ["S", "2i", 0.1677, 0.2625, 0.227], ["S", "2i", 0.3947, 0.8183, 0.9444], ["S", "2i", 0.4863, 0.3508, 0.6714]], "relaxed_in": "r²SCAN+rVV10", "starting_structure": "a measured one from the Crystallography Open Database"}, "values": {"band_gap_eV": 2.3, "gap_type": "direct", "valence_top_at": "Γ", "conduction_bottom_at": "Γ", "least_direct_gap_eV": 2.3, "band_gap_with_spin_orbit_eV": 2.3}, "ground_state": {"method": "r²SCAN+rVV10", "program": "dft", "energy_above_hull_meV_per_atom": 107, "band_gap_eV": 1.77, "magnetic_order": "none"}, "notes_on_the_results": {"notes": ["Spin–orbit coupling doesn't change the gap in r²SCAN on this structure, and so is taken not to change HSE06's."]}, "run_times": {"this_property": ["HSE06 single point with band energies (78 atoms, 12 k-points, bands at 4 k-points): 37 s on 32 vCPUs (Intel Xeon).", "r²SCAN single point, 2 runs (78 atoms): 15 s (12 k-points) and 57 s (60 k-points) on 16 vCPUs (Intel Xeon).", "r²SCAN single point with band energies, 2 runs (78 atoms, 12 k-points): 27 s (bands at 7 k-points) and 52 s (bands at 82 k-points) on 16 vCPUs.", "r²SCAN+SOC single point with band energies (78 atoms, 12 k-points, with a search for the band edges over many further k-points): 56 s on 16 vCPUs (Intel Xeon).", "Together these used 75 vCPU-minutes.", "Of these, the runs added for a study of the band edges with spin–orbit coupling (methods run: r²SCAN, r²SCAN+SOC) used 55 vCPU-minutes.", "A calculation may also rest on runs that weren't added for it."]}}